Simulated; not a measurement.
{"formula": "Ca3UO6", "space_group": "P2_1/c", "property": "lattice thermal conductivity", "of": {"temperature_K": 600}, "method": {"name": "the phonons' Boltzmann equation by relaxation times, with three-phonon and isotope scattering, and wave-like tunnelling between branches, on forces from r²SCAN", "program": "The DFT code and phono3py 4.13, with our own scripts for the force constants", "known_error": "In our tests near 300 K, some in PBEsol, crystals that were too anharmonic for this method or had imaginary modes came out at 0.3 to 4 times the measured value."}, "notes": ["The crystal is taken as perfectly ordered, and any mixing of its elements on one kind of site, as in a solid solution, would usually lower the conductivity, and greatly if their masses differ widely.", "An element's sites are numbered in the order in which the structure lists them.", "Wavevectors q are in the reciprocal axes of the conventional cell.", "The vibrations are calculated without spin–orbit coupling, which can shift them with such heavy atoms.", "The remaining notes are on the crystal's structure and ground state.", "A real form can lie above another if it is made at high pressure or temperature. DFT can also misrank two forms, as r²SCAN puts rutile above anatase, and hcp Co above bcc.", "Where empty 5f levels set the gap, that in r²SCAN can be far narrower than a hybrid functional's, and we haven't tested it against measurement.", "With spin–orbit coupling a gap in r²SCAN is usually too narrow, so it needn't be nearer the real one than the gap without."], "caution": "Some of these results are doubtful; see the notes after them.", "values": {"conductivity_W_per_m_K": null}, "structure": {"cell": {"a": 5.713, "b": 5.954, "c": 10.013, "beta": 123.97}, "sites": [["Ca", "2a", 0, 0, 0], ["Ca", "4e", 0.224, 0.0541, 0.7409], ["U", "2d", 0.5, 0, 0.5], ["O", "4e", 0.1482, 0.1786, 0.4444], ["O", "4e", 0.2398, 0.7145, 0.4172], ["O", "4e", 0.3979, 0.0705, 0.2677]], "relaxed_in": "r²SCAN", "starting_structure": "a calculated one from the Materials Project"}, "ground_state": {"method": "r²SCAN", "program": "dft", "energy_above_hull_meV_per_atom": 25, "magnetic_order": "none"}, "notes_on_the_results": {"notes": ["The conductivity isn't settled, since the fitted force constants give imaginary phonons, among them one of 25i cm⁻¹ at q = (1/2, 0, 0) (in the Brillouin zone of P2_1/c), with 65% of its kinetic energy on O (50% on O1) and 35% on Ca (29% on Ca2), so the crystal may be unstable at 0 K in this method, though the error from the fit or the k-points can be as large in a soft mode.", "With the imaginary modes simply left out, phono3py gives 1.6 W/(m K) at 600 K, as a mean over directions, with principal values from 1.5 to 1.6. That is by relaxation times and tunnelling, and without four-phonon scattering. It may be far off, and counts as no value. In our test in DFT, five real crystals with modes of up to 110i cm⁻¹ came out at 0.3 to 1.9 times their measured conductivities.", "In its harmonic spectrum, by frozen waves, a mode at Γ or on the zone's boundary is too soft, beside the calculation's noise, to be sure of its frequency or that it's real.", "The remaining notes are on the crystal's structure and ground state.", "The crystal lies 25 meV per atom above another structure of this formula, one from the Materials Project in space group R-3."]}, "run_times": {"this_property": ["Drawing of randomly displaced supercells: 2 s on 4 vCPUs (AMD EPYC).", "r²SCAN single point, 68 runs: from 9 s (60 atoms, 2×2×2 k-mesh) to 28 s (100 atoms, 6 k-points) on 16 vCPUs, summing to 17 min.", "r²SCAN single point, 6 runs: from 21 s (60 atoms, 4 k-points) to 25 s (80 atoms, 2 k-points) on 4 vCPUs, summing to 2.3 min.", "r²SCAN DFPT permittivity and Born charges with their ground state (20 atoms, 60 k-points, 96-point k-mesh for the field's response in a reduced basis): 2.8 min on 16 vCPUs (AMD EPYC).", "phono3py, harmonic phonons, after a fit of force constants to given forces (20 atoms, 315 q-points): 1.8 min on 16 vCPUs (AMD EPYC).", "phono3py, phonon Boltzmann transport by relaxation times with three-phonon scattering, after a fit of force constants to given forces (20 atoms, 315 q-points): 7.1 min on 16 vCPUs (AMD EPYC).", "Together these used 7.8 vCPU-hours."]}}